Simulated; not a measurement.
{"material": "amorphous Hf₅₆Sc₃₃Si₁₁ oxynitride with 50% N", "nominal_atomic_percent": {"Hf": 22.69, "N": 29.74, "O": 29.74, "Sc": 13.37, "Si": 4.46}, "how_its_cells_were_made": "The learned potential PET-MAD-S 1.6 cooled 6 melts of about 100 atoms (starting temperature 4400 to 4500 K) at 96 to 290 K/ps, with its pressure corrected to DFT's, to 45% of their starting temperature, and then to 300 K in a few ps. VASP, in r²SCAN+rVV10 without spin, then relaxed each glass's atoms and volume at 0 K. Springs kept the hot anions from pairing. So fast a quench leaves more disorder than a real glass has, and the composition may really crystallise or unmix.", "cell": "Number 3 of 6. One cell's values scatter about the glass's.", "atoms_in_the_cell": {"Hf": 22, "N": 29, "O": 28, "Sc": 13, "Si": 4}, "structure": {"method": "A learned potential's quench, last relaxed in r²SCAN+rVV10 by our DFT code.", "cubic_cell_side_angstrom": 10.774, "positions_angstrom": {"Hf": [[0.9, 4.46, 9.11], [9.93, 0.35, 3.73], [8.24, 3.01, 3.08], [10.15, 3.76, 5.78], [6.53, 5.83, 9.56], [1.95, 1.12, 9.64], [0.66, 7.2, 10.73], [4.63, 8.93, 10.49], [4.56, 0.18, 7.77], [3.43, 6.14, 9.72], [1.98, 2.17, 3.61], [2.07, 8.97, 8.43], [3.19, 3.85, 1.34], [10.18, 9.93, 0.73], [4.8, 5.56, 6.89], [9.67, 6.77, 8.1], [7.89, 9.44, 9.0], [7.73, 6.12, 4.64], [7.95, 7.8, 1.3], [7.24, 2.26, 7.99], [4.46, 3.33, 9.12], [5.89, 5.68, 1.9]], "N": [[7.9, 9.83, 0.21], [3.59, 10.55, 9.52], [9.37, 3.79, 1.46], [5.8, 7.63, 0.79], [5.49, 10.06, 4.78], [9.72, 2.24, 4.27], [3.34, 2.45, 10.58], [1.33, 3.32, 1.96], [3.24, 9.65, 6.82], [6.26, 4.2, 8.21], [0.94, 10.64, 8.21], [9.96, 5.47, 9.8], [4.36, 10.09, 1.47], [0.36, 2.55, 9.51], [3.13, 4.68, 8.27], [6.66, 1.78, 4.15], [4.81, 4.92, 10.7], [1.2, 0.3, 3.49], [1.03, 0.43, 0.53], [0.89, 8.64, 1.48], [2.81, 8.03, 10.28], [7.58, 5.71, 0.54], [7.01, 7.2, 3.03], [6.8, 4.53, 3.44], [4.1, 5.05, 2.8], [9.95, 6.49, 1.56], [3.89, 2.24, 2.61], [9.14, 0.94, 1.8], [0.92, 7.18, 8.52]], "O": [[3.43, 6.75, 6.13], [3.44, 1.95, 7.84], [4.13, 4.17, 5.6], [3.85, 7.94, 3.79], [9.9, 8.5, 10.09], [6.91, 10.12, 2.58], [5.93, 9.58, 8.7], [1.18, 6.37, 3.58], [9.12, 5.62, 6.58], [6.17, 6.61, 5.84], [8.92, 2.8, 7.11], [2.97, 1.62, 5.3], [0.64, 1.92, 6.42], [1.85, 5.37, 0.06], [1.3, 3.87, 4.68], [6.5, 1.45, 1.25], [6.35, 1.01, 6.71], [9.06, 8.77, 7.29], [8.42, 0.65, 8.62], [9.31, 4.77, 4.15], [5.0, 6.85, 8.6], [8.25, 10.42, 5.27], [0.71, 4.39, 7.18], [7.79, 7.32, 8.97], [5.73, 1.63, 9.25], [9.3, 9.14, 2.46], [9.1, 7.78, 4.82], [10.65, 9.78, 5.35]], "Sc": [[4.47, 8.46, 5.62], [4.73, 1.08, 0.27], [1.66, 0.18, 5.98], [5.24, 0.68, 3.05], [10.26, 1.38, 7.97], [2.41, 3.27, 6.5], [5.46, 8.67, 2.79], [10.66, 7.78, 3.06], [5.1, 3.5, 3.98], [0.16, 4.76, 2.86], [10.65, 2.3, 0.86], [3.01, 6.12, 4.2], [2.22, 10.1, 1.84]], "Si": [[9.2, 5.23, 0.59], [7.61, 0.24, 1.41], [9.22, 9.11, 5.73], [6.72, 0.4, 5.17]]}}, "density": {"method": "The volume that VASP's r²SCAN+rVV10 gave after the learned potential's quench.", "known_error": "It was 4% from the measured density (root mean square) in 45 oxide glasses and dense films.", "g_per_cm3": 7.27}, "thermal_conductivity": {"method": "Calculated by the harmonic theory of Allen and Feldman, in r²SCAN+rVV10 without spin, by our plane-wave PAW DFT code. That relaxed the cell's atoms again at its volume, to 0.003 eV/Å, and found its force constants by perturbation theory, at 500 eV and Γ. They were interpolated to 4×4×4 wavevectors, with the long-ranged forces of the Born charges. A mode's diffusivity sums its couplings to the others by the heat flux, and we gave that sum's delta function a Gaussian's standard deviation of 1.3 meV, which is four spacings of the lower half of the modes. The modes have Bose–Einstein statistics, and the structure is frozen at every temperature. Anharmonicity, the long free paths of sound waves, any electrons' heat and a film's interfaces are left out.", "known_error": "It usually reads low, and it failed its check on films. For about 55 bulk oxide glasses at room temperature, it gave a median 0.8 of the measured value, and 0.65 to 1.1 for eight in ten. About a quarter of those were measured as diffusivities, which we multiplied by our own heat capacities. For 19 oxide and nitride films the median was 0.8 too, but that range was 0.5 to 1.6, and it predicted the changes between one laboratory's films no better than assuming none. In–Zn and In–Ga–Zn oxides read 0.45 to 0.75, and no oxide of Hf or Zr could be checked. Other temperatures are nearly unchecked, and the cold values can be much lower still, as Si₃N₄'s was at 100 K.", "at_300_k_w_per_m_k": 0.756, "along_x_y_and_z_at_300_k_w_per_m_k": [0.771, 0.8, 0.696], "by_temperature_w_per_m_k": {"100 K": 0.363, "150 K": 0.507, "200 K": 0.617, "250 K": 0.698, "300 K": 0.756, "400 K": 0.829, "500 K": 0.87, "600 K": 0.894}}, "dielectric_response": {"method": "Perturbation theory in r²SCAN+rVV10 by our DFT code, on a shifted 2×2×2 mesh, with the ions' part from the harmonic modes at Γ. One soft mode can dominate that part in a cell.", "known_error": "These weren't themselves checked against measurements. In 356 oxide cells both constants were a median 2% above those of a method in VASP, whose static constant erred by about 25% against measured oxides. That one was 1.6 to 1.8 times too high for five of nine films with much La or Zr, and only 0.4 to 0.6 of the four highest measured constants, those of Nb₂O₅, SrTa₂O₆, LaLuO₃ and a bismuth borate.", "electronic_dielectric_constant": 5.48, "static_dielectric_constant": 20.9, "mean_born_charges_e": {"Hf": 4.67, "N": -3.14, "O": -2.59, "Sc": 3.59, "Si": 3.58}}, "notes_on_the_results": {"remarks": ["1 of the 6 melts showed Bragg peaks at first, and ended amorphous only when cooled again, faster."]}, "run_times": ["r²SCAN+rVV10 relaxation, perturbation theory with a field and Allen–Feldman sums in our DFT code (96 atoms): 747 s on 16 vCPUs (AMD EPYC)."]}